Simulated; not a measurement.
{"formula": "Nd3CuGeS7", "space_group": "P6_3", "property": "effective masses", "method": {"name": "r²SCAN without spin–orbit coupling or phonons, as the bare bands' conductivity masses, averaged over each edge's carriers at 300 K", "program": "Our DFT code and BoltzTraP2 26.3.1", "known_error": "We have no test with 4f electrons in the core, and in our tests against HSE06 with spin–orbit coupling, r²SCAN's mean masses were 8% off for the electrons of 12 semiconductors and 13% off for the holes of nine, which were mostly too light."}, "notes": ["A carrier's mass is the harmonic mean over directions.", "The distance to the next band is the least at one k-point, among the states within 0.1 eV of the edge.", "Real 4f levels, which are left out, can lie within the gap, and then take the place of a band edge.", "Coordinates of k are in the reciprocal axes of the conventional cell.", "The remaining notes are on the crystal's structure and ground state.", "Nd is calculated as trivalent, with its 4f electrons held in the core, so their moment and levels are left out. Its PAW file is pslibrary's, regenerated with an added f projector that was set by agreement with VASP.", "r²SCAN puts Cu's and Ag's filled d levels too high, so such a compound's gap is typically 0.6 to 1.1 eV too narrow, and can close."], "values": {"electron_mass_mₑ": 0.82, "electron_masses_by_direction_mₑ": {"in the ab plane": 0.93, "along c": 0.66}, "electron_density_of_states_mass_mₑ": 1.2, "effective_density_of_conduction_states_at_300_K_per_cm3": 3.4e+19, "conduction_bottom_at": "K", "distance_to_the_next_conduction_band_eV": 0.39, "hole_mass_mₑ": 1.5, "hole_masses_by_direction_mₑ": {"in the ab plane": 1.1, "along c": 5.2}, "hole_density_of_states_mass_mₑ": 2.6, "effective_density_of_valence_states_at_300_K_per_cm3": 1.1e+20, "valence_top_at": "near k = (0, 0, 0.29)", "distance_to_the_next_valence_band_eV": 0.0}, "structure": {"cell": {"a": 10.191, "c": 5.857}, "sites": [["Nd", "6c", 0.1276, 0.3567, 0], ["Cu", "2a", 0, 0, 0.4686], ["Ge", "2b", "1/3", "2/3", 0.5832], ["S", "2b", "1/3", "2/3", 0.2106], ["S", "6c", 0.0905, 0.2514, 0.4795], ["S", "6c", 0.1051, 0.5838, 0.7354]], "relaxed_in": "r²SCAN", "starting_structure": "a calculated one from the Materials Project"}, "ground_state": {"method": "r²SCAN", "program": "our DFT code", "energy_above_hull_meV_per_atom": 0, "magnetic_order_without_4f_moments": "none"}, "run_times": {"this_property": ["Our DFT code, r²SCAN single point with band energies, 5 runs (24 atoms, 36 k-points): from 17 s (bands at 16 k-points) to 1.9 min (bands at 320 k-points) on 16 vCPUs (AMD EPYC), summing to 6.2 min.", "Our DFT code, r²SCAN single point with band energies, 2 runs (24 atoms, 36 k-points): 26 s (bands at 1 k-point) and 30 s (bands at 6 k-points) on 4 vCPUs (AMD EPYC).", "BoltzTraP2, band interpolation and Boltzmann transport (24 atoms, 7 bands, 283 irreducible k-points): 8 s on 4 vCPUs (Intel Xeon).", "Together these used 1.7 vCPU-hours."]}}